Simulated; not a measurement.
{"formula": "Li2AgSb", "space_group": "F-43m", "property": "Bader charges", "method": {"name": "r²SCAN, with Bader's analysis of the density", "program": "our DFT code", "known_error": "In our tests on over 100 crystals, our DFT code's and VASP's mean charges of an element differed by 0.01 e in the median, and by about 0.3 e at most, in perchlorates, where our DFT code's match a calculation with all the electrons."}, "notes": ["A Bader charge is not an oxidation state: in a salt it's usually smaller, and in an alloy it also counts how the atoms share the space.", "Our own script averages the atoms' charges, and gives any maximum of the density on a bond between two like atoms of a non-metal or metalloid to those atoms.", "The values leave out spin–orbit coupling.", "The remaining notes are on the crystal's structure and ground state.", "With spin–orbit coupling a gap in r²SCAN is usually too narrow, so it needn't be nearer the real one than the gap without."], "caution": "The crystal's structure or ground state is in some doubt; see the notes after the results.", "structure": {"cell": {"a": 6.615}, "sites": [["Li", "4a", 0, 0, 0], ["Li", "4c", 0.25, 0.25, 0.25], ["Ag", "4b", 0.5, 0.5, 0.5], ["Sb", "4d", 0.75, 0.75, 0.75]], "relaxed_in": "r²SCAN", "starting_structure": "a measured one from the Crystallography Open Database"}, "values": {"mean_charges_e": {"Li": 0.87, "Ag": -0.5, "Sb": -1.25}, "mean_basin_volumes_Å3": {"Li": 3.9, "Ag": 25.6, "Sb": 38.9}}, "ground_state": {"method": "r²SCAN", "program": "our DFT code", "energy_above_hull_meV_per_atom": 0, "magnetic_order": "none"}, "notes_on_the_results": {"notes": ["The remaining notes are on the crystal's structure and ground state.", "Learned potentials relaxed some other structures of this formula and put them higher, and DFT didn't calculate them, so one may still be lower.", "Without spin–orbit coupling, a narrow gap in r²SCAN of a compound of Sb, Te, Hg or Tl can be too wide as well as too narrow."]}, "run_times": {"this_property": ["Our DFT code, r²SCAN single point with Bader charges (4 atoms, 8×8×8 k-mesh): 3 s on 4 vCPUs (AMD EPYC)."]}}